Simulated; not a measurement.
{"formula": "RbK2OF", "space_group": "P2_1/m", "property": "effective masses", "method": {"name": "r²SCAN without spin–orbit coupling or phonons, as the bare bands' conductivity masses, averaged over each edge's carriers at 300 K", "program": "The DFT code and BoltzTraP2 26.3.1", "known_error": "We have no test on bands as narrow as its holes', whose masses depend strongly on the functional, and whose real carriers often hop as small polarons, while in our tests the electrons' masses of 12 semiconductors were 8% off HSE06's."}, "notes": ["A carrier's mass is the harmonic mean over directions.", "The distance to the next band is the least at one k-point, among the states within 0.1 eV of the edge.", "Values are capped at 50 mₑ. A heavier mass is only rough, and the interpolation's noise can make it far too light.", "The remaining notes are on the crystal's structure and ground state.", "The gap in r²SCAN is typically 20 to 30% too narrow, by our tests."], "structure": {"cell": {"a": 7.639, "b": 3.82, "c": 8.368, "beta": 113.17}, "sites": [["Rb", "2e", 0.0446, 0.25, 0.338], ["K", "2e", 0.5751, 0.25, 0.3495], ["K", "2e", 0.6704, 0.25, 0.988], ["O", "2e", 0.2642, 0.25, 0.7775], ["F", "2e", 0.697, 0.25, 0.6872]], "relaxed_in": "r²SCAN", "starting_structure": "a calculated one from the Alexandria database"}, "values": {"electron_mass_mₑ": 0.57, "electron_masses_by_direction_mₑ": {"at 9° from c": 0.49, "at 9° from the normal to the bc plane": 0.61, "along b": 0.65}, "electron_density_of_states_mass_mₑ": 0.56, "effective_density_of_conduction_states_at_300_K_per_cm3": 1.1e+19, "conduction_bottom_at": "Γ", "distance_to_the_next_conduction_band_eV": 2.39, "hole_mass_mₑ": 8.0, "hole_masses_by_direction_mₑ": {"along b": 3.0, "along [101]": 23, "at 5° from [10−1]": "over 50"}, "hole_density_of_states_mass_mₑ": 10, "effective_density_of_valence_states_at_300_K_per_cm3": 8e+20, "valence_top_at": "Γ", "distance_to_the_next_valence_band_eV": 0.01}, "ground_state": {"method": "r²SCAN", "program": "dft", "energy_above_hull_meV_per_atom": 56, "magnetic_order": "none"}, "notes_on_the_results": {"notes": ["Holes, whose edge lies at Γ: 3.02 mₑ along b, 23.2 along [101] and 630 at 5° from [10−1], with a harmonic mean of 7.98. Their density-of-states mass, with all bands and valleys, is 10.1 mₑ. At the edge's own wavevector, the next band lies 0.09 eV lower. Among the states within 0.1 eV of the edge, that vertical distance falls to about 0.01 eV."]}, "run_times": {"this_property": ["r²SCAN single point with band energies (10 atoms, 48 k-points, bands at 72 k-points): 15 s on 4 vCPUs (Intel Xeon).", "r²SCAN single point with band energies, 4 runs (10 atoms, 48 k-points): from 4 s (bands at 180 k-points) to 15 s (bands at 320 k-points) on 16 vCPUs, summing to 40 s.", "BoltzTraP2, band interpolation and Boltzmann transport (10 atoms, 7 bands, 348 irreducible k-points): 7 s on 4 vCPUs (Intel Xeon).", "Together these used 12 vCPU-minutes."]}}